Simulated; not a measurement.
{"formula": "ZrTi2ZnN", "space_group": "P4/mmm", "property": "optical response and colour of a metal", "method": {"name": "r²SCAN", "program": "dft", "known_error": "In our tests on 21 metals, its reflectance near 633 nm missed the measured one by 4 percentage points in the median, but by 19 to 28 in copper, TiN and AuAl₂, and in an earlier test by 38 in VN."}, "notes": ["The spectrum is that of independent particles, without local fields or spin–orbit coupling. The free electrons' damping isn't calculated, but taken as 0.1 eV. The transitions between bands are smeared by 0.1 eV, and their lifetimes, which would smooth peaks and dips, are left out.", "A reflectance is a flat surface's at normal incidence, and the colour is that of its mirror reflection in daylight. They and ε are means over polarisations. The film is free-standing and has that mean ε, and the sunlight is AM1.5G. The sphere is far smaller than the wavelength, and a value for a range is a mean over photon energy.", "These are the figures of the magnetic order that is given, and can change much with that order. The plasma energy and colour can be far off if the moments are false.", "The lowest plasmon is taken as the first energy at which ε₁ rises through zero with an ε₂ under 2, or under 5 if that zero is sharp. The strongest peak of energy loss can lie far higher. Over 8 eV ε₁ often grazes zero, so the plasmon can be many eV wide, and another zero could have counted. Its energy hasn't been tested against measurement."], "caution": "The crystal's structure or ground state is in some doubt; see the notes after the results.", "values": {"unscreened_plasma_energy_of_free_electrons_eV": 3.04, "least_unscreened_plasma_energy_over_polarisations_eV": 2.96, "polarisation_of_plasmon_and_onset": "none, as they are those of the mean ε", "lowest_plasmon_eV": 14.85, "interband_onset_eV": null, "reflectance_percent": {"450 nm": 55, "550 nm": 53, "633 nm": 52, "650 nm": 52}, "permittivity_at_633_nm": {"ε1": 6.7, "ε2": 22}, "interband_ε2": {"0.5 eV": 32, "0.75 eV": 25, "1 eV": 24, "1.25 eV": 24, "1.5 eV": 22, "2 eV": 22, "3 eV": 13, "5 eV": 8.3}, "colour_CIELAB": {"L*": 77, "a*": 1, "b*": -2, "C*": 2}, "sunlight_absorbed_by_an_opaque_piece_percent": 47, "daylight_through_a_10_nm_film_percent": 21, "width_of_hyperbolic_range_eV": 0.0, "absorption_of_a_small_sphere_in_water_um2_per_um3": {"400 to 700 nm": 13, "700 to 1350 nm": 4.7}, "mean_interband_ε2_from_800_to_2500_nm": 25}, "structure": {"cell": {"a": 4.093, "c": 4.47}, "sites": [["Zr", "1a", 0, 0, 0], ["Ti", "2e", 0, 0.5, 0.5], ["Zn", "1c", 0.5, 0.5, 0], ["N", "1b", 0, 0, 0.5]], "relaxed_in": "r²SCAN", "starting_structure": "a calculated one from the Alexandria database"}, "ground_state": {"method": "r²SCAN", "program": "dft", "energy_above_hull_meV_per_atom": 57, "magnetic_order": "ferromagnetic", "kind_of_order_is_decided_in_this_method": false}, "notes_on_the_results": {"notes": ["The free electrons' plasma energy is 3.04 eV (3.0 across c and 3.2 along c). The mean ε₁ first rises through zero at 0.61 eV, but with an ε₂ of 31 that is too damped to count as a plasmon. The lowest zero that is sharp, or has little loss, is the plasmon at 14.85 eV.", "Up to 8 eV, the mean ε₂ of the transitions between bands has a local peak of 9.5 at 6.4 eV. It is already over 1 at 0.3 eV, the lowest energy that is looked at, so no onset is given. A clear window, in which it stays under 1 just above the plasmon, is looked for only where the plasmon lies under 5 eV.", "Between 0.5 and 5 eV, a small sphere of it in water absorbs with its most prominent peak at 4.24 eV, where its cross-section for each volume is 61 μm² per μm³ and ε is −0.90 + 5.6i for the polarisation that absorbs most. The sphere's plasmon needs ε₁ near −3.5 and a small ε₂.", "From 4.35 eV to 5.19 eV, ε₁ is negative for one polarisation and positive for another, and that is the widest of several such stretches. But to count as hyperbolic it has to be larger in size than ε₂ in both, and no such range is 0.05 eV wide. Within that stretch it comes nearest at 4.72 eV, where ε is 3.6 + 6.2i across c and −1.9 + 6.7i along c.", "The remaining notes are on the crystal's structure and ground state.", "The magnetic order is undecided, since the lowest states are too close to rank with confidence. DFT often gives a metal weak moments that the real one lacks, so this one's may not be real."]}, "run_times": {"this_property": ["r²SCAN single point with independent-particle optics (5 atoms, 1,152 k-points, 288-point k-mesh for the optics, 67 bands, k·p interpolation between the k-points, spin-polarised): 59 s on 4 vCPUs (AMD EPYC)."]}}